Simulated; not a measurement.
{"material": "amorphous Pr₂Si₂O₇ on GaP", "family": "amorphous insulators on silicon, germanium and other cubic channels", "design": {"channel": "GaP", "host": "Pr", "guest": "Si", "share": 0.5, "nitrogen": 0}, "what": "one periodic stack of amorphous Pr₂Si₂O₇ and GaP(001), with two interfaces", "formula": "Ga48Pr22O89P40Si22", "method": "A stack is periodic, with two abrupt interfaces on GaP(001), and has no native oxide, interlayer, hydrogen or fixed charge. Both of the channel's faces end in Ga. The insulator has just enough extra anions to take the electrons of the faces' cut bonds. The insulator was melted and quenched between the faces by the learned potential PET-MAD, with every mass set to 25 u, under restraints that keep the channel whole, its back bonds free of anions, the anions apart and the film unpolarised. Then r²SCAN relaxed it for up to about eight steps at one k-point, with the channel's inner planes held, and lined up the two sides by the potentials at their atoms. The insulator's edges are medians over 6 cells of the glass alone, which PET-MAD quenched and r²SCAN relaxed. They are from PBE0 with 1/ε∞ of exact exchange, in one snapshot of PET-MAD's zero-point and 300 K vibrations. The channel's edges are HSE06's at r²SCAN's lattice, with the valence edge raised as spin–orbit coupling raises r²SCAN's. The code is our DFT code, but for the channel's lattice and spin–orbit shift and the glass's ε∞, which are VASP's.", "check_against_measurements": {"summary": "This method failed its check, against internal photoemission from one group on 12 channels and photoemission from seven groups on silicon. Between channels, a change in the insulator's conduction edge over the channel's valence edge was 0.68 eV off (root mean square), where 0.5 was allowed and predicting no change gives 0.70. A change of insulator was 0.69 eV off for electrons, against 0.64, and 0.87 for holes, against 0.92. Without silica, both were about twice as far off as predicting no change. Against internal photoemission, the conduction edges of insulators other than silica lay 0.5 eV too low on silicon, on average, and 0.5 eV too high on germanium. Barriers for holes were 0.7 eV too high on average, and Al₂O₃'s and HfO₂'s on silicon 0.9 to 2.3 eV too high. Nine of the alloy channels weren't compared, SiGe among them. The channel's gap, which the barrier for electrons subtracts, is unchecked, as are the density, the permittivity and the bonds.", "properties": {}}, "known_limit": "Where our DFT code holds a lanthanide's 4f shell in the core, it uses pslibrary's PAW files with an added f projector. That projector was set by agreement with VASP, so a repeat in VASP isn't wholly independent.", "caveats": ["The potential feels no long-range field, and it sets where the ions near the interface end up, and so the interface's dipole. Melting eight pairs again in r²SCAN moved their mean barriers by up to 0.7 eV, and the standard errors leave that out.", "A stack has a gap if r²SCAN gives it over 0.3 eV at its one k-point. The others are averaged in, and the mean is unsound if they are the majority.", "The learned potential treated Pr as La. DFT has Pr with its 4f shell in the core, so the edges leave out any 4f levels.", "By our own rule, a cell is partly crystallised if its cations' strongest Bragg peak is over half a perfect crystal's. Glassy ones have 0.15 to 0.4 of it, and some lie between.", "The hybrid's gaps of these glasses can miss those of real films by about 2 eV either way. Silica's is 9.9 eV against a measured 8.9 (Afanas'ev and Stesmans, 2000)."], "this_stack": {"electron_barrier_ev": 2.21, "hole_barrier_ev": 2.316, "r2scan_gap_at_one_k_point_ev": 1.994}, "mean_of_all_stacks": {"electron_barrier_ev": 2.136, "hole_barrier_ev": 2.391, "percent_with_a_gap": 100.0}, "partly_crystallised": false, "strongest_bragg_peak_of_the_cations": 0.184, "mean_atom_of_the_channel_faces": {"bonds_to_insulator_anions": 1.875, "bonds_to_insulator_cations": 0.062, "bonds_along_the_face": 0.0, "share_with_under_four_bonds": 0.125}, "largest_force_left_ev_angstrom": 0.104, "quench_ps": 13.8, "structure_from_learned_potential": {"lattice_angstrom": [[10.9, 0.0, 0.0], [0.0, 10.9, 0.0], [0.0, 0.0, 32.757]], "sites_fractional": [["Ga", 0.0149, 0.0194, 0.4107], ["Ga", 0.2191, 0.2261, 0.4247], ["Ga", 0.9849, 0.4773, 0.4228], ["Ga", 0.2792, 0.7625, 0.4136], ["Ga", 0.4712, 0.9726, 0.404], ["Ga", 0.7608, 0.2643, 0.4204], ["Ga", 0.5176, 0.5159, 0.4149], ["Ga", 0.7394, 0.7337, 0.4149], ["P", 0.1226, 0.3692, 0.3789], ["P", 0.369, 0.1362, 0.3773], ["P", 0.1306, 0.874, 0.374], ["P", 0.378, 0.6212, 0.3726], ["P", 0.6258, 0.3714, 0.3765], ["P", 0.8726, 0.1325, 0.3751], ["P", 0.6322, 0.8748, 0.3732], ["P", 0.8854, 0.6234, 0.3779], ["Ga", 0.0008, 0.2528, 0.333], ["Ga", 0.2511, 0.0031, 0.3327], ["Ga", 0.0022, 0.7497, 0.3336], ["Ga", 0.2462, 0.4958, 0.334], ["Ga", 0.5007, 0.252, 0.3337], ["Ga", 0.7534, 0.0039, 0.3324], ["Ga", 0.5009, 0.7491, 0.3314], ["Ga", 0.7529, 0.5005, 0.3349], ["P", 0.125, 0.125, 0.2912], ["P", 0.375, 0.375, 0.2912], ["P", 0.125, 0.625, 0.2912], ["P", 0.375, 0.875, 0.2912], ["P", 0.625, 0.125, 0.2912], ["P", 0.875, 0.375, 0.2912], ["P", 0.625, 0.625, 0.2912], ["P", 0.875, 0.875, 0.2912], ["Ga", 0.0, 0.0, 0.2496], ["Ga", 0.25, 0.25, 0.2496], ["Ga", 0.0, 0.5, 0.2496], ["Ga", 0.25, 0.75, 0.2496], ["Ga", 0.5, 0.0, 0.2496], ["Ga", 0.75, 0.25, 0.2496], ["Ga", 0.5, 0.5, 0.2496], ["Ga", 0.75, 0.75, 0.2496], ["P", 0.125, 0.375, 0.208], ["P", 0.375, 0.125, 0.208], ["P", 0.125, 0.875, 0.208], ["P", 0.375, 0.625, 0.208], ["P", 0.625, 0.375, 0.208], ["P", 0.875, 0.125, 0.208], ["P", 0.625, 0.875, 0.208], ["P", 0.875, 0.625, 0.208], ["Ga", 0.0, 0.25, 0.1664], ["Ga", 0.25, 0.0, 0.1664], ["Ga", 0.0, 0.75, 0.1664], ["Ga", 0.25, 0.5, 0.1664], ["Ga", 0.5, 0.25, 0.1664], ["Ga", 0.75, 0.0, 0.1664], ["Ga", 0.5, 0.75, 0.1664], ["Ga", 0.75, 0.5, 0.1664], ["P", 0.125, 0.125, 0.1248], ["P", 0.375, 0.375, 0.1248], ["P", 0.125, 0.625, 0.1248], ["P", 0.375, 0.875, 0.1248], ["P", 0.625, 0.125, 0.1248], ["P", 0.875, 0.375, 0.1248], ["P", 0.625, 0.625, 0.1248], ["P", 0.875, 0.875, 0.1248], ["Ga", 0.0021, 0.9999, 0.0829], ["Ga", 0.2504, 0.2486, 0.0835], ["Ga", 0.0046, 0.4958, 0.085], ["Ga", 0.2525, 0.7548, 0.0814], ["Ga", 0.5062, 0.9926, 0.0823], ["Ga", 0.7506, 0.2452, 0.0841], ["Ga", 0.4974, 0.5007, 0.0837], ["Ga", 0.7531, 0.7496, 0.084], ["P", 0.1184, 0.3664, 0.0414], ["P", 0.3753, 0.1205, 0.0423], ["P", 0.1282, 0.8834, 0.0391], ["P", 0.3868, 0.6314, 0.0399], ["P", 0.6262, 0.3737, 0.0428], ["P", 0.8742, 0.1229, 0.0408], ["P", 0.6342, 0.8679, 0.039], ["P", 0.8874, 0.6272, 0.0462], ["Ga", 0.9634, 0.2724, 0.9986], ["Ga", 0.2524, 0.01, 0.9955], ["Ga", 0.0035, 0.7495, 0.0013], ["Ga", 0.2373, 0.5113, 0.0099], ["Ga", 0.5157, 0.2315, 0.0062], ["Ga", 0.7876, 0.9687, 0.9994], ["Ga", 0.5542, 0.71, 0.9959], ["Ga", 0.7625, 0.5035, 0.0076], ["O", 0.7003, 0.5069, 0.8474], ["O", 0.6974, 0.1825, 0.4645], ["O", 0.0866, 0.0333, 0.5661], ["O", 0.1606, 0.3618, 0.7222], ["O", 0.0534, 0.8115, 0.6082], ["O", 0.8823, 0.2026, 0.5208], ["Si", 0.8547, 0.8827, 0.4883], ["O", 0.2988, 0.809, 0.7675], ["O", 0.3574, 0.1159, 0.8627], ["O", 0.2861, 0.4723, 0.9574], ["Pr", 0.0729, 0.5968, 0.8362], ["O", 0.4309, 0.5764, 0.5442], ["O", 0.3973, 0.1913, 0.7746], ["O", 0.584, 0.9531, 0.6203], ["Pr", 0.347, 0.3946, 0.7696], ["Si", 0.3865, 0.813, 0.9324], ["Si", 0.2612, 0.6825, 0.7439], ["O", 0.6367, 0.3875, 0.7821], ["Si", 0.7512, 0.1389, 0.5081], ["O", 0.9967, 0.5179, 0.5999], ["O", 0.8828, 0.8433, 0.9747], ["O", 0.0812, 0.0133, 0.8277], ["Pr", 0.3343, 0.8547, 0.6806], ["O", 0.2516, 0.3024, 0.4731], ["O", 0.2136, 0.3578, 0.8227], ["Pr", 0.8974, 0.4229, 0.5166], ["O", 0.5015, 0.9215, 0.7207], ["Pr", 0.8745, 0.9651, 0.7927], ["O", 0.9747, 0.1961, 0.9491], ["O", 0.8593, 0.38, 0.4445], ["O", 0.1379, 0.5235, 0.8993], ["O", 0.238, 0.5, 0.5766], ["Pr", 0.2654, 0.5186, 0.4896], ["O", 0.7244, 0.1396, 0.6404], ["O", 0.93, 0.3888, 0.6645], ["O", 0.1231, 0.6312, 0.9769], ["O", 0.6332, 0.6219, 0.4349], ["O", 0.881, 0.6523, 0.8078], ["O", 0.1763, 0.708, 0.7038], ["O", 0.1993, 0.9854, 0.637], ["O", 0.86, 0.4276, 0.7472], ["Pr", 0.601, 0.1658, 0.8077], ["Si", 0.3907, 0.4686, 0.5741], ["O", 0.8147, 0.3567, 0.5932], ["O", 0.6597, 0.5939, 0.7398], ["Si", 0.6426, 0.1299, 0.9255], ["O", 0.4733, 0.446, 0.6142], ["O", 0.4822, 0.8634, 0.5553], ["Pr", 0.5347, 0.7513, 0.7822], ["Pr", 0.0113, 0.2416, 0.8173], ["O", 0.0919, 0.3077, 0.5796], ["O", 0.5805, 0.0461, 0.8877], ["O", 0.8962, 0.9058, 0.8652], ["O", 0.3021, 0.6935, 0.9238], ["Si", 0.2075, 0.5861, 0.9362], ["Si", 0.0912, 0.1312, 0.9265], ["O", 0.4665, 0.7503, 0.6336], ["O", 0.679, 0.7472, 0.844], ["O", 0.7573, 0.7895, 0.4685], ["O", 0.8027, 0.1343, 0.8221], ["Si", 0.1247, 0.4363, 0.6014], ["Si", 0.7813, 0.6384, 0.8433], ["Pr", 0.8694, 0.7306, 0.5851], ["Pr", 0.847, 0.2154, 0.7058], ["Pr", 0.2349, 0.1977, 0.5333], ["Pr", 0.1437, 0.8911, 0.4906], ["O", 0.1162, 0.2193, 0.8876], ["O", 0.7746, 0.9908, 0.5092], ["Pr", 0.5441, 0.2209, 0.5975], ["O", 0.1309, 0.092, 0.4448], ["O", 0.7198, 0.023, 0.9501], ["O", 0.3803, 0.3944, 0.6933], ["O", 0.2454, 0.2092, 0.6625], ["O", 0.8482, 0.6349, 0.8886], ["Pr", 0.8488, 0.4038, 0.905], ["O", 0.1883, 0.5792, 0.7702], ["O", 0.203, 0.1289, 0.9597], ["O", 0.7279, 0.9361, 0.6847], ["O", 0.9516, 0.4138, 0.8473], ["O", 0.9468, 0.8224, 0.5215], ["Pr", 0.7523, 0.8228, 0.9105], ["Pr", 0.5439, 0.5466, 0.6735], ["Pr", 0.3016, 0.3176, 0.883], ["O", 0.015, 0.1236, 0.6632], ["O", 0.4526, 0.503, 0.4654], ["O", 0.4817, 0.9616, 0.8196], ["Si", 0.3683, 0.958, 0.5536], ["O", 0.3371, 0.8907, 0.9701], ["Si", 0.7126, 0.4558, 0.7427], ["O", 0.4798, 0.5555, 0.8102], ["O", 0.527, 0.7745, 0.9441], ["O", 0.3906, 0.3318, 0.5534], ["O", 0.3846, 0.8759, 0.4366], ["Si", 0.7194, 0.99, 0.6385], ["O", 0.3198, 0.0057, 0.51], ["O", 0.6706, 0.6049, 0.9762], ["O", 0.8275, 0.9453, 0.6094], ["O", 0.778, 0.5777, 0.5311], ["O", 0.073, 0.9905, 0.9109], ["O", 0.1737, 0.4379, 0.6487], ["Si", 0.5792, 0.4557, 0.8241], ["O", 0.6667, 0.3842, 0.7018], ["Si", 0.8681, 0.4553, 0.6251], ["O", 0.9494, 0.9284, 0.4532], ["Si", 0.0466, 0.9221, 0.8669], ["O", 0.8672, 0.4008, 0.9795], ["Pr", 0.0254, 0.5238, 0.7116], ["O", 0.3857, 0.0824, 0.5798], ["O", 0.661, 0.1675, 0.5466], ["Si", 0.449, 0.0022, 0.8664], ["Si", 0.1363, 0.9232, 0.5955], ["O", 0.7188, 0.2402, 0.9072], ["O", 0.5095, 0.3441, 0.8463], ["O", 0.2089, 0.0236, 0.7125], ["O", 0.6987, 0.8749, 0.7614], ["Pr", 0.9125, 0.152, 0.5925], ["Pr", 0.6009, 0.6531, 0.5072], ["O", 0.3979, 0.6413, 0.7262], ["Si", 0.1558, 0.0897, 0.6718], ["O", 0.6578, 0.7406, 0.5814], ["Pr", 0.2804, 0.0261, 0.7844], ["O", 0.7919, 0.5747, 0.6379], ["O", 0.1112, 0.7917, 0.8614], ["O", 0.5307, 0.1804, 0.9548], ["O", 0.2158, 0.7146, 0.4634], ["O", 0.0498, 0.507, 0.4739], ["O", 0.6738, 0.1019, 0.7399], ["O", 0.3936, 0.8852, 0.8896], ["Si", 0.5473, 0.8191, 0.5987], ["O", 0.2553, 0.8689, 0.5701], ["Si", 0.6441, 0.9626, 0.7255], ["Si", 0.2465, 0.3467, 0.6812], ["O", 0.9594, 0.1325, 0.7562]]}, "structure_after_r2scan": {"lattice_angstrom": [[10.9, 0.0, 0.0], [0.0, 10.9, 0.0], [0.0, 0.0, 32.757]], "sites_fractional": [["Ga", 0.0137, 0.0193, 0.4105], ["Ga", 0.2178, 0.2254, 0.4253], ["Ga", 0.9846, 0.4775, 0.4238], ["Ga", 0.2793, 0.7634, 0.4148], ["Ga", 0.4742, 0.9738, 0.405], ["Ga", 0.7595, 0.2666, 0.4205], ["Ga", 0.516, 0.5172, 0.4149], ["Ga", 0.7378, 0.7344, 0.4148], ["P", 0.1218, 0.3693, 0.3789], ["P", 0.3692, 0.1356, 0.3776], ["P", 0.1306, 0.8742, 0.3741], ["P", 0.3763, 0.6226, 0.3724], ["P", 0.6248, 0.3725, 0.3761], ["P", 0.8722, 0.1339, 0.375], ["P", 0.6326, 0.8754, 0.3725], ["P", 0.8854, 0.6241, 0.3782], ["Ga", 0.0009, 0.2531, 0.3332], ["Ga", 0.2515, 0.0028, 0.3332], ["Ga", 0.0022, 0.7494, 0.3339], ["Ga", 0.2457, 0.4955, 0.3342], ["Ga", 0.5004, 0.2515, 0.3339], ["Ga", 0.754, 0.0046, 0.3324], ["Ga", 0.5005, 0.7495, 0.3318], ["Ga", 0.7529, 0.501, 0.3353], ["P", 0.125, 0.125, 0.2912], ["P", 0.375, 0.375, 0.2912], ["P", 0.125, 0.625, 0.2912], ["P", 0.375, 0.875, 0.2912], ["P", 0.625, 0.125, 0.2912], ["P", 0.875, 0.375, 0.2912], ["P", 0.625, 0.625, 0.2912], ["P", 0.875, 0.875, 0.2912], ["Ga", 0.0, 0.0, 0.2496], ["Ga", 0.25, 0.25, 0.2496], ["Ga", 0.0, 0.5, 0.2496], ["Ga", 0.25, 0.75, 0.2496], ["Ga", 0.5, 0.0, 0.2496], ["Ga", 0.75, 0.25, 0.2496], ["Ga", 0.5, 0.5, 0.2496], ["Ga", 0.75, 0.75, 0.2496], ["P", 0.125, 0.375, 0.208], ["P", 0.375, 0.125, 0.208], ["P", 0.125, 0.875, 0.208], ["P", 0.375, 0.625, 0.208], ["P", 0.625, 0.375, 0.208], ["P", 0.875, 0.125, 0.208], ["P", 0.625, 0.875, 0.208], ["P", 0.875, 0.625, 0.208], ["Ga", 0.0, 0.25, 0.1664], ["Ga", 0.25, 0.0, 0.1664], ["Ga", 0.0, 0.75, 0.1664], ["Ga", 0.25, 0.5, 0.1664], ["Ga", 0.5, 0.25, 0.1664], ["Ga", 0.75, 0.0, 0.1664], ["Ga", 0.5, 0.75, 0.1664], ["Ga", 0.75, 0.5, 0.1664], ["P", 0.125, 0.125, 0.1248], ["P", 0.375, 0.375, 0.1248], ["P", 0.125, 0.625, 0.1248], ["P", 0.375, 0.875, 0.1248], ["P", 0.625, 0.125, 0.1248], ["P", 0.875, 0.375, 0.1248], ["P", 0.625, 0.625, 0.1248], ["P", 0.875, 0.875, 0.1248], ["Ga", 0.002, 0.9995, 0.0822], ["Ga", 0.2472, 0.2509, 0.0833], ["Ga", 0.0036, 0.4966, 0.0839], ["Ga", 0.2524, 0.754, 0.0801], ["Ga", 0.5061, 0.9911, 0.0817], ["Ga", 0.75, 0.2446, 0.0845], ["Ga", 0.4959, 0.5014, 0.0831], ["Ga", 0.7523, 0.7501, 0.0829], ["P", 0.1134, 0.3647, 0.039], ["P", 0.3701, 0.1188, 0.0434], ["P", 0.1248, 0.8812, 0.0372], ["P", 0.3857, 0.6292, 0.0372], ["P", 0.6238, 0.37, 0.0433], ["P", 0.8712, 0.1227, 0.0415], ["P", 0.6329, 0.8652, 0.0367], ["P", 0.885, 0.6266, 0.0437], ["Ga", 0.957, 0.2655, 0.9955], ["Ga", 0.2547, 0.0073, 0.9951], ["Ga", 0.9968, 0.7515, 0.9971], ["Ga", 0.2326, 0.5095, 0.007], ["Ga", 0.5072, 0.2306, 0.0068], ["Ga", 0.7866, 0.9728, 0.9975], ["Ga", 0.5573, 0.7041, 0.9921], ["Ga", 0.7606, 0.4952, 0.0073], ["O", 0.6588, 0.5302, 0.8467], ["O", 0.6924, 0.183, 0.4631], ["O", 0.0731, 0.0423, 0.5667], ["O", 0.1338, 0.3791, 0.7193], ["O", 0.0391, 0.8186, 0.6091], ["O", 0.8736, 0.2093, 0.5203], ["Si", 0.8487, 0.8864, 0.4876], ["O", 0.2798, 0.8228, 0.7651], ["O", 0.3607, 0.1348, 0.864], ["O", 0.2792, 0.4709, 0.954], ["Pr", 0.0432, 0.5872, 0.8345], ["O", 0.4296, 0.5754, 0.5439], ["O", 0.3668, 0.204, 0.773], ["O", 0.5729, 0.964, 0.6181], ["Pr", 0.3076, 0.405, 0.7704], ["Si", 0.3883, 0.8188, 0.9328], ["Si", 0.2343, 0.6957, 0.7431], ["O", 0.6228, 0.4013, 0.7805], ["Si", 0.7444, 0.1431, 0.5075], ["O", 0.9912, 0.5224, 0.5937], ["O", 0.8739, 0.8451, 0.9714], ["O", 0.0682, 0.0162, 0.8255], ["Pr", 0.3171, 0.8622, 0.6817], ["O", 0.2447, 0.3062, 0.4728], ["O", 0.1678, 0.3684, 0.8224], ["Pr", 0.8926, 0.4272, 0.5173], ["O", 0.488, 0.9304, 0.7194], ["Pr", 0.85, 0.984, 0.792], ["O", 0.9724, 0.1556, 0.9542], ["O", 0.8565, 0.3831, 0.4442], ["O", 0.1544, 0.5331, 0.8927], ["O", 0.2325, 0.502, 0.5725], ["Pr", 0.2634, 0.5191, 0.491], ["O", 0.714, 0.1507, 0.639], ["O", 0.9233, 0.3875, 0.6595], ["O", 0.1155, 0.6312, 0.9725], ["O", 0.6329, 0.6217, 0.4341], ["O", 0.8522, 0.6531, 0.8074], ["O", 0.1458, 0.7223, 0.7039], ["O", 0.1859, 0.9928, 0.6373], ["O", 0.8411, 0.4473, 0.7425], ["Pr", 0.5665, 0.1816, 0.8049], ["Si", 0.386, 0.4674, 0.5731], ["O", 0.8057, 0.3691, 0.5892], ["O", 0.6331, 0.6065, 0.7368], ["Si", 0.6272, 0.1349, 0.9254], ["O", 0.4621, 0.4422, 0.6143], ["O", 0.4656, 0.8655, 0.5553], ["Pr", 0.5129, 0.7691, 0.7789], ["Pr", 0.9738, 0.2437, 0.8277], ["O", 0.0833, 0.3117, 0.5765], ["O", 0.5732, 0.0387, 0.889], ["O", 0.8841, 0.9186, 0.862], ["O", 0.3048, 0.6988, 0.9257], ["Si", 0.2075, 0.5908, 0.9333], ["Si", 0.0893, 0.1149, 0.9268], ["O", 0.4528, 0.7605, 0.6342], ["O", 0.6536, 0.7707, 0.8401], ["O", 0.7484, 0.7959, 0.4677], ["O", 0.7689, 0.1439, 0.8233], ["Si", 0.1179, 0.4413, 0.5976], ["Si", 0.7496, 0.6567, 0.8418], ["Pr", 0.857, 0.7398, 0.5843], ["Pr", 0.834, 0.2322, 0.7062], ["Pr", 0.2253, 0.1991, 0.5334], ["Pr", 0.1334, 0.8893, 0.4914], ["O", 0.1021, 0.2129, 0.8897], ["O", 0.7703, 0.9956, 0.5079], ["Pr", 0.533, 0.2199, 0.5963], ["O", 0.1298, 0.0902, 0.4444], ["O", 0.716, 0.0371, 0.9498], ["O", 0.3569, 0.4044, 0.695], ["O", 0.2242, 0.2185, 0.6627], ["O", 0.8104, 0.6556, 0.8879], ["Pr", 0.7812, 0.4407, 0.9081], ["O", 0.1634, 0.5933, 0.7702], ["O", 0.21, 0.118, 0.9562], ["O", 0.714, 0.9467, 0.6829], ["O", 0.9143, 0.4207, 0.858], ["O", 0.9398, 0.8241, 0.5207], ["Pr", 0.734, 0.8512, 0.9063], ["Pr", 0.5077, 0.5515, 0.6752], ["Pr", 0.2749, 0.3299, 0.8818], ["O", 0.9961, 0.1278, 0.6638], ["O", 0.451, 0.507, 0.4651], ["O", 0.4602, 0.9724, 0.8186], ["Si", 0.353, 0.9608, 0.5532], ["O", 0.3511, 0.8897, 0.9735], ["Si", 0.6926, 0.4708, 0.7398], ["O", 0.4512, 0.5688, 0.8016], ["O", 0.5312, 0.776, 0.9405], ["O", 0.3836, 0.332, 0.5517], ["O", 0.3909, 0.8721, 0.4363], ["Si", 0.7087, 0.0005, 0.6367], ["O", 0.3057, 0.0072, 0.5091], ["O", 0.6633, 0.5851, 0.9727], ["O", 0.8161, 0.9562, 0.6072], ["O", 0.7733, 0.587, 0.5302], ["O", 0.075, 0.9773, 0.9076], ["O", 0.1651, 0.4474, 0.6448], ["Si", 0.5495, 0.4727, 0.8188], ["O", 0.6483, 0.3956, 0.6995], ["Si", 0.865, 0.4631, 0.6215], ["O", 0.9455, 0.9283, 0.4524], ["Si", 0.0351, 0.9185, 0.8632], ["O", 0.8598, 0.3926, 0.9757], ["Pr", 0.0014, 0.5421, 0.7057], ["O", 0.371, 0.0858, 0.579], ["O", 0.6511, 0.171, 0.5448], ["Si", 0.4374, 0.0104, 0.8666], ["Si", 0.1206, 0.9304, 0.596], ["O", 0.6873, 0.2525, 0.9055], ["O", 0.4729, 0.363, 0.8399], ["O", 0.1905, 0.0308, 0.7128], ["O", 0.6863, 0.884, 0.759], ["Pr", 0.9014, 0.1635, 0.593], ["Pr", 0.5956, 0.657, 0.507], ["O", 0.3684, 0.659, 0.7217], ["Si", 0.1381, 0.0966, 0.6719], ["O", 0.6446, 0.7478, 0.5813], ["Pr", 0.2521, 0.0348, 0.7833], ["O", 0.8072, 0.5889, 0.6377], ["O", 0.089, 0.7851, 0.8552], ["O", 0.5155, 0.1761, 0.9558], ["O", 0.2146, 0.7153, 0.4642], ["O", 0.0488, 0.5068, 0.4747], ["O", 0.6586, 0.1131, 0.7386], ["O", 0.3773, 0.8974, 0.8912], ["Si", 0.5342, 0.8266, 0.5987], ["O", 0.2372, 0.8745, 0.5691], ["Si", 0.6308, 0.9732, 0.7239], ["Si", 0.2246, 0.3575, 0.6804], ["O", 0.9415, 0.1558, 0.7603]]}, "definitions": "The barrier for holes is the channel's valence edge less the insulator's, and that for electrons is the insulator's conduction edge less the channel's. By our own rule, the glass's valence edge passes over one filled level for every 20 anions, which in oxides usually puts it 0.2 to 0.7 eV under the highest, and with nitrogen can put it further. Its conduction edge passes over up to as many empty levels that are spread over fewer than ten atoms.", "run_times": ["r²SCAN and HSE06 on the channel's crystal in our DFT code (8 atoms): 15 s on 16 vCPUs (AMD EPYC).", "melt, quench and vibrations of the glass with PET-MAD, 6 runs (99 atoms): 2,233 to 3,428 s each on 4 vCPUs (AMD EPYC).", "r²SCAN relaxation of the glass in our DFT code, 6 runs (99 atoms): 174 to 683 s each on 16 vCPUs (AMD EPYC, Intel Xeon).", "levels of the glass in our DFT code, once with HSE06 and twice with dielectric-dependent PBE0, 6 runs (99 atoms): 172 to 386 s each on 16 vCPUs (AMD EPYC, Intel Xeon).", "melt and quench of the insulator on the channel with PET-MAD, 10 runs (221 atoms): 524 to 1,483 s each on 16 vCPUs (AMD EPYC, Intel Xeon).", "r²SCAN relaxation of the stack in our DFT code, 10 runs (221 atoms): 180 to 525 s each on 16 vCPUs (AMD EPYC, Intel Xeon)."]}